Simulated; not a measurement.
{"formula": "YScNi", "space_group": "C2/m", "property": "Bader charges", "method": {"name": "r²SCAN, with Bader's analysis of the density", "program": "our DFT code", "known_error": "In our tests on over 100 crystals, our DFT code's and VASP's mean charges of an element differed by 0.01 e in the median, and by about 0.3 e at most, in perchlorates, where our DFT code's match a calculation with all the electrons."}, "notes": ["A Bader charge is not an oxidation state: in a salt it's usually smaller, and in an alloy it also counts how the atoms share the space.", "Our own script averages the atoms' charges, and gives any maximum of the density on a bond between two like atoms of a non-metal or metalloid to those atoms.", "Electrons between the atoms, as in an electride, count as an atom's unless the density has a maximum there."], "caution": "The crystal's structure or ground state is in some doubt; see the notes after the results.", "values": {"mean_charges_e": {"Y": 1.18, "Sc": 0.86, "Ni": -2.04}, "mean_basin_volumes_Å3": {"Y": 20.9, "Sc": 18.6, "Ni": 27.1}}, "structure": {"cell": {"a": 12.989, "b": 3.471, "c": 6.338, "beta": 111.11}, "sites": [["Y", "4i", 0.2125, 0, 0.2311], ["Sc", "4i", 0.4798, 0, 0.2475], ["Ni", "4i", 0.108, 0, 0.5635]], "relaxed_in": "r²SCAN", "starting_structure": "a calculated one from the Alexandria database"}, "ground_state": {"method": "r²SCAN", "program": "our DFT code", "energy_above_hull_meV_per_atom": 51, "magnetic_order": "ferromagnetic"}, "notes_on_the_results": {"notes": ["The remaining notes are on the crystal's structure and ground state.", "Another structure of this formula, one from Alexandria in space group P2_1/m, lies 24 meV per atom below the crystal.", "DFT often gives a metal weak moments that the real one lacks, so this one's may not be real."]}, "run_times": {"this_property": ["Our DFT code, r²SCAN single point with Bader charges (6 atoms, 648 k-points, spin-polarised): 75 s on 16 vCPUs (Intel Xeon)."]}}